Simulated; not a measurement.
{"material": "amorphous SiO₂/largely crystalline HfO₂ with an oxide layer of 75% Ho and 25% Gd", "family": "dipole layers between amorphous silica and largely crystalline hafnia", "design": {"dopant": "Ho", "codopant": "Gd", "share": 25}, "added_cations_1e14_per_cm2": {"Gd": 1.81, "Ho": 5.44}, "method": "Learned potentials made this structure. NEP89 quenched the two films, and PET-MAD relaxed them, and then, with every mass set to 25 u, melted the middle of the stack at 5000 K, held it at 3200 K for 4.5 ps, cooled it to 1400 K in 9 ps and then to 100 K, and relaxed it. r²SCAN in VASP at 420 eV (PAW, Γ point, dipole correction) then relaxed it for up to 12 steps, towards 0.12 eV/Å. Atoms tagged 0 stayed where the potentials put them, and those tagged 2 moved as one body. A threshold shift is the vacuum step of a blank, which is the same stack with a layer of HfO₂, less this stack's. The learned potential is poor for open 4f shells, so it melted Y in place of Gd, and only the DFT relaxation tells the two apart. There Gd is trivalent, with its 4f electrons held in the core, so their levels are left out of the gap. The learned potential is poor for open 4f shells, so it melted Y in place of Ho, and only the DFT relaxation tells the two apart. There Ho is trivalent, with its 4f electrons held in the core, so their levels are left out of the gap. Our DFT code has no PAW file of Eu, Gd or Yb with 4f in the core, so VASP calculated these cells. The undoped ones are our DFT code's.", "check_against_measurements": "This method missed its check: for six elements, differences between mean shifts were 0.32 V off, where 0.25 was allowed and predicting no change gives 0.44. That supports a large change's direction, and not its size. The other quantities are unchecked. Measured with Gd alone, in other stacks: about −0.35 V from a cap of unknown dose, though +0.11 V without the gate's silicon overlayer (Caraveo-Frescas et al., Applied Physics Letters, 2012). No measured shift was compared for Ho.", "limits": "There is no silicon channel, gate metal or fixed charge, and the layer was put at the interface by hand. The potentials have no explicit long-range electrostatics. PET-MAD's energies favour large dipoles more than r²SCAN's do, so it probably exaggerates differences between layers. The slab's free faces can set its gap. The melt's height is fixed by an assumed volume for each oxide, which the added thickness mostly repeats.", "note": "This is one small glass. Its step scatters from glass to glass by 0.6 to 1.2 V, depending on the layer, so only the mean of many is a prediction. A state's shares are of its weight inside VASP's PAW spheres, and another division would give other shares.", "caution": "Some of these results are doubtful; see the notes after them.", "zero_of_the_shifts": "The blank only adds HfO₂ to HfO₂, which should shift nothing, yet its vacuum step lies 0.26 ± 0.05 V from that of the stack with no layer, for an unknown cause. So the zero of these shifts is unsure by about that much, and those from the blank were mostly more negative than the measured ones. This layer's mean shift is negative from the blank and positive from the stack with no layer, so the calculation doesn't show which way it moves a threshold.", "threshold_shift_of_all_cells_V": {"mean": -0.245, "standard_error": 0.076, "cells": 127, "mean_from_the_stack_with_no_layer": 0.015}, "r2SCAN": {"vacuum_step_hafnia_less_silica_eV": -1.182, "slab_gap_eV": 4.263, "highest_filled_state_shares": {"O": 0.93, "Si": 0.0, "Hf": 0.05, "Gd": 0.01, "Ho": 0.01}, "lowest_empty_state_shares": {"O": 0.15, "Si": 0.0, "Hf": 0.84, "Gd": 0.0, "Ho": 0.0}, "threshold_shift_V": -0.817, "largest_force_left_eV_per_angstrom": 0.321, "dopants": {"Gd": {"effective_coordination_number": 5.52, "oxygen_bond_angstrom": 2.311, "share_of_its_oxygens_on_Si": 0.42, "share_of_its_oxygens_on_Hf": 0.5}, "Ho": {"effective_coordination_number": 4.57, "oxygen_bond_angstrom": 2.207, "share_of_its_oxygens_on_Si": 0.38, "share_of_its_oxygens_on_Hf": 0.58}}, "Si_O_Si_bridges": 43, "oxygens_on_one_Si": 10, "O_O_bonds": 0}, "HSE06_on_that_structure": {"slab_gap_eV": 5.295}, "structure_from_the_learned_potentials": {"cell_angstrom": [10.5, 10.5, 29.0], "elements": "O O O O Si O O Si O O O Si O O Si O O Si O O O O O O O O O O Si O Si O Si O O Si O Si O O O O Si O Si O O Si O O Si Si Si O O Si O O O O O Si Si O Si Si O Si Si Si O O O O O O O O O O O Hf Hf O Hf Hf O O O O O O O O O O O O O Hf O Hf O Hf O O O Hf O O O O Hf O O O O O Hf O Hf O Hf Hf Hf Hf Hf Hf Hf Hf O O O Hf Hf O O Hf O O O Hf O Hf Gd O O O Gd O Ho O O O O O Ho Ho Ho Ho O O O Ho", "tags": "10111101010011110011001101001001100010001001010101010111000000010100100111211111222121211122212122222212121112221111221211211111212212222222111211111111111111111111", "positions_angstrom": [[1.223, 2.09, 9.618], [8.316, 8.392, 5.368], [4.166, 3.57, 11.605], [2.013, 0.818, 12.761], [9.856, 3.116, 13.245], [8.934, 4.433, 12.863], [6.318, 6.711, 5.189], [5.694, 3.108, 11.182], [1.421, 1.264, 5.443], [5.963, 10.111, 10.566], [6.534, 1.057, 5.868], [5.37, 5.598, 5.881], [3.584, 0.517, 10.306], [4.124, 5.068, 9.569], [8.883, 7.477, 10.83], [0.08, 2.62, 11.878], [9.181, 1.003, 5.509], [1.27, 0.757, 8.74], [7.065, 10.432, 13.111], [1.706, 4.388, 10.64], [0.269, 9.429, 5.644], [5.67, 9.144, 5.676], [5.736, 8.26, 12.669], [3.172, 7.422, 8.947], [2.613, 5.385, 7.484], [3.154, 6.08, 11.901], [7.86, 4.992, 8.045], [8.038, 2.604, 7.226], [3.277, 4.798, 10.942], [3.978, 0.631, 5.644], [2.709, 4.539, 6.1], [7.928, 6.706, 11.903], [5.857, 9.785, 12.18], [3.137, 3.019, 6.397], [5.168, 0.045, 7.941], [8.206, 8.943, 8.268], [1.094, 9.924, 9.586], [0.126, 0.5, 6.027], [1.202, 4.577, 5.508], [2.591, 0.856, 7.813], [6.291, 2.216, 12.38], [9.595, 8.329, 7.69], [6.825, 8.054, 5.95], [4.456, 10.466, 12.698], [2.78, 1.459, 6.312], [5.61, 2.135, 9.838], [8.992, 4.563, 5.706], [7.548, 5.19, 12.454], [10.44, 6.802, 5.715], [6.708, 4.414, 11.247], [10.389, 5.257, 6.188], [3.082, 0.069, 11.816], [3.793, 6.082, 8.325], [9.453, 6.32, 9.827], [9.64, 3.728, 9.834], [7.194, 1.529, 13.531], [3.939, 5.173, 5.212], [8.042, 10.459, 7.703], [7.034, 8.044, 7.579], [0.086, 0.824, 7.639], [4.993, 6.322, 7.282], [9.786, 8.22, 6.074], [7.77, 4.099, 6.696], [8.204, 8.628, 9.87], [9.235, 4.966, 8.915], [5.072, 0.576, 9.555], [6.305, 4.276, 6.037], [5.329, 0.082, 6.318], [0.557, 3.234, 10.49], [7.97, 1.132, 6.591], [10.423, 5.112, 7.823], [2.487, 9.013, 11.78], [1.926, 2.48, 16.91], [2.078, 4.44, 18.994], [5.729, 7.048, 23.757], [1.697, 7.38, 19.621], [4.187, 3.578, 15.904], [4.759, 3.562, 20.004], [0.547, 9.131, 17.226], [8.997, 7.414, 15.808], [8.492, 1.797, 21.994], [1.772, 8.794, 23.383], [4.358, 0.045, 22.284], [3.481, 0.592, 15.632], [9.605, 3.547, 22.284], [8.187, 6.471, 17.708], [5.77, 5.291, 21.801], [6.571, 2.404, 18.02], [7.424, 4.868, 18.939], [10.31, 6.26, 17.788], [8.171, 7.043, 23.809], [2.919, 0.044, 23.807], [3.242, 5.295, 21.995], [4.326, 10.472, 20.253], [0.478, 7.046, 23.755], [6.716, 0.034, 19.236], [5.729, 3.544, 23.758], [0.521, 8.793, 21.798], [2.919, 3.544, 23.811], [1.771, 5.294, 23.383], [8.17, 0.044, 23.807], [7.024, 8.793, 23.384], [4.397, 7.05, 20.206], [1.772, 1.792, 23.383], [9.756, 3.833, 19.675], [0.52, 5.295, 21.797], [1.75, 10.025, 19.402], [4.192, 7.078, 16.902], [9.594, 7.115, 20.207], [3.242, 1.796, 21.994], [8.494, 8.794, 21.994], [8.491, 5.296, 21.993], [5.691, 5.487, 19.67], [7.032, 9.701, 16.002], [1.419, 8.025, 14.312], [4.617, 5.316, 17.926], [8.17, 3.546, 23.81], [5.77, 1.786, 21.801], [0.562, 7.46, 16.103], [0.519, 1.786, 21.799], [8.52, 3.109, 18.161], [9.135, 1.313, 17.377], [7.022, 1.793, 23.385], [0.154, 8.745, 19.373], [3.402, 3.534, 17.877], [0.544, 5.456, 19.568], [5.486, 1.58, 19.647], [8.94, 10.008, 16.603], [4.356, 3.546, 22.287], [7.609, 8.984, 19.931], [2.919, 7.044, 23.808], [5.77, 8.792, 21.8], [6.819, 7.261, 19.19], [9.608, 0.045, 22.282], [7.022, 5.294, 23.385], [3.242, 8.794, 21.994], [0.479, 3.546, 23.753], [4.357, 7.046, 22.284], [5.729, 0.046, 23.756], [0.478, 0.045, 23.755], [4.061, 1.572, 18.192], [3.272, 8.729, 19.75], [9.382, 10.111, 20.185], [9.608, 7.045, 22.282], [6.912, 7.756, 14.699], [4.685, 7.639, 15.089], [6.547, 2.013, 14.941], [0.516, 3.256, 14.321], [2.529, 2.44, 14.803], [6.705, 5.431, 13.827], [6.338, 4.287, 15.745], [3.878, 8.833, 17.824], [8.754, 1.922, 13.528], [8.357, 4.387, 16.676], [10.144, 8.162, 11.576], [6.507, 6.484, 16.494], [0.463, 9.61, 13.15], [3.506, 7.661, 13.28], [5.505, 0.767, 16.44], [2.214, 0.377, 17.406], [2.363, 6.598, 16.487], [8.722, 8.614, 18.212], [9.884, 10.014, 14.895], [1.483, 7.954, 10.058]]}, "structure_after_r2SCAN": {"cell_angstrom": [10.5, 10.5, 29.0], "elements": "O O O O Si O O Si O O O Si O O Si O O Si O O O O O O O O O O Si O Si O Si O O Si O Si O O O O Si O Si O O Si O O Si Si Si O O Si O O O O O Si Si O Si Si O Si Si Si O O O O O O O O O O O Hf Hf O Hf Hf O O O O O O O O O O O O O Hf O Hf O Hf O O O Hf O O O O Hf O O O O O Hf O Hf O Hf Hf Hf Hf Hf Hf Hf Hf O O O Hf Hf O O Hf O O O Hf O Hf Gd O O O Gd O Ho O O O O O Ho Ho Ho Ho O O O Ho", "tags": "10111101010011110011001101001001100010001001010101010111000000010100100111211111222121211122212122222212121112221111221211211111212212222222111211111111111111111111", "positions_angstrom": [[1.236, 2.091, 9.586], [8.316, 8.392, 5.368], [4.223, 3.56, 11.552], [1.991, 0.761, 12.616], [9.856, 3.11, 13.155], [8.972, 4.413, 12.657], [6.318, 6.711, 5.189], [5.734, 3.119, 11.034], [1.421, 1.264, 5.443], [5.952, 10.093, 10.436], [6.534, 1.057, 5.868], [5.37, 5.598, 5.881], [3.573, 0.538, 10.222], [4.132, 5.049, 9.537], [8.859, 7.459, 10.816], [0.094, 2.545, 11.819], [9.181, 1.003, 5.509], [1.27, 0.757, 8.74], [7.147, 10.38, 12.838], [1.717, 4.348, 10.619], [0.269, 9.429, 5.644], [5.67, 9.144, 5.676], [5.616, 8.256, 12.518], [3.185, 7.427, 8.933], [2.613, 5.385, 7.484], [3.125, 6.057, 11.821], [7.86, 4.992, 8.045], [8.038, 2.604, 7.226], [3.285, 4.758, 10.901], [3.978, 0.631, 5.644], [2.709, 4.539, 6.1], [7.9, 6.7, 11.922], [5.85, 9.763, 12.038], [3.137, 3.019, 6.397], [5.168, 0.045, 7.941], [8.206, 8.943, 8.268], [1.118, 9.895, 9.554], [0.126, 0.5, 6.027], [1.202, 4.577, 5.508], [2.591, 0.856, 7.813], [6.432, 2.241, 12.179], [9.595, 8.329, 7.69], [6.825, 8.054, 5.95], [4.52, 10.584, 12.568], [2.78, 1.459, 6.312], [5.591, 2.152, 9.705], [8.992, 4.563, 5.706], [7.546, 5.09, 12.281], [10.44, 6.802, 5.715], [6.752, 4.425, 10.99], [10.389, 5.257, 6.188], [3.123, 0.053, 11.721], [3.793, 6.082, 8.325], [9.406, 6.291, 9.836], [9.644, 3.707, 9.802], [7.251, 1.447, 13.32], [3.939, 5.173, 5.212], [8.042, 10.459, 7.703], [7.034, 8.044, 7.579], [0.086, 0.824, 7.639], [4.993, 6.322, 7.282], [9.786, 8.22, 6.074], [7.77, 4.099, 6.696], [8.19, 8.62, 9.868], [9.235, 4.966, 8.915], [5.06, 0.594, 9.492], [6.305, 4.276, 6.037], [5.329, 0.082, 6.318], [0.556, 3.216, 10.457], [7.97, 1.132, 6.591], [10.423, 5.112, 7.823], [2.586, 8.984, 11.68], [1.877, 1.98, 16.641], [2.064, 4.04, 18.562], [5.656, 6.516, 23.28], [1.609, 6.872, 19.192], [4.148, 3.046, 15.62], [4.66, 3.042, 19.536], [0.446, 8.683, 16.821], [8.985, 7.05, 15.408], [8.418, 1.264, 21.518], [1.698, 8.261, 22.906], [4.284, -0.487, 21.807], [3.381, 0.097, 15.238], [9.532, 3.014, 21.807], [8.159, 6.03, 17.352], [5.696, 4.759, 21.324], [6.516, 1.957, 17.67], [7.374, 4.406, 18.527], [10.284, 5.818, 17.359], [8.098, 6.51, 23.332], [2.846, -0.488, 23.331], [3.169, 4.763, 21.519], [4.26, 9.941, 19.8], [0.405, 6.514, 23.278], [6.657, -0.478, 18.791], [5.656, 3.012, 23.282], [0.448, 8.26, 21.321], [2.846, 3.012, 23.334], [1.698, 4.762, 22.906], [8.097, -0.488, 23.331], [6.95, 8.261, 22.908], [4.303, 6.518, 19.724], [1.698, 1.26, 22.907], [9.714, 3.354, 19.209], [0.446, 4.763, 21.32], [1.666, 9.5, 19.001], [4.149, 6.638, 16.57], [9.508, 6.583, 19.739], [3.169, 1.264, 21.518], [8.42, 8.262, 21.517], [8.418, 4.763, 21.516], [5.636, 4.991, 19.233], [6.962, 9.383, 15.664], [1.352, 7.889, 14.059], [4.631, 4.795, 17.454], [8.097, 3.014, 23.334], [5.696, 1.254, 21.324], [0.513, 7.017, 15.72], [0.446, 1.253, 21.322], [8.452, 2.684, 17.734], [9.062, 0.9, 17.017], [6.949, 1.26, 22.908], [0.077, 8.239, 18.941], [3.385, 3.025, 17.562], [0.493, 4.976, 19.128], [5.435, 1.04, 19.207], [8.858, 9.616, 16.275], [4.283, 3.013, 21.811], [7.519, 8.478, 19.514], [2.846, 6.512, 23.332], [5.697, 8.26, 21.324], [6.749, 6.753, 18.84], [9.534, -0.487, 21.805], [6.949, 4.762, 22.909], [3.169, 8.262, 21.517], [0.406, 3.014, 23.276], [4.284, 6.514, 21.808], [5.656, -0.487, 23.28], [0.405, -0.488, 23.278], [4.032, 1.029, 17.764], [3.171, 8.225, 19.33], [9.305, 9.596, 19.74], [9.534, 6.513, 21.805], [6.898, 7.448, 14.386], [4.692, 7.329, 14.848], [6.499, 1.794, 14.701], [0.518, 3.327, 14.212], [2.429, 2.139, 14.528], [6.623, 5.143, 13.605], [6.212, 3.988, 15.508], [3.772, 8.374, 17.435], [8.776, 1.92, 13.46], [8.282, 3.982, 16.268], [10.159, 8.12, 11.502], [6.479, 6.13, 16.208], [0.467, 9.533, 12.983], [3.426, 7.576, 13.212], [5.407, 0.434, 15.987], [2.186, -0.124, 17.021], [2.362, 6.179, 15.995], [8.621, 8.117, 17.804], [9.719, 9.837, 14.558], [1.535, 7.946, 10.052]]}, "notes_on_the_results": {"known_limit": "Where our DFT code holds a lanthanide's 4f shell in the core, it uses pslibrary's PAW files with an added f projector. That projector was set by agreement with VASP, so a repeat in VASP isn't wholly independent. "}, "run_times": ["melt and quench of 2 cells with the learned potential PET-MAD, 64 runs (164 atoms): 2,476 to 5,236 s each on 4 vCPUs (AMD EPYC, Intel Xeon).", "r²SCAN relaxation in VASP, 128 runs (164 atoms): 1,748 to 6,874 s each on 16 vCPUs (AMD EPYC, Intel Xeon).", "HSE06 single point in VASP, 4 runs (164 atoms): 1,313 to 2,103 s each on 16 vCPUs (AMD EPYC, Intel Xeon)."]}